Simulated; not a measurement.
{"formula": "RaFeF6", "space_group": "C2/m", "property": "relaxed structure and formation energy", "method": {"name": "r²SCAN+U (U = 2.5 eV on Fe)", "program": "dft", "known_error": "On oxides and halides with a U in our tests, it missed measured formation enthalpies by 0.03 eV per atom and volumes by 1% on average."}, "notes": ["DFT took every step of the relaxation. No distortion of lower symmetry was looked for, except any that an order of spins or orbitals brings, so the crystal may be unstable against one.", "The values with spin–orbit coupling rest on a further run, with no atom moved and the spins started along c. All the others leave it out.", "The hull is built from a list of measured and predicted phases of these elements, in the same method. Most of those were relaxed by a learned potential and then loosely by DFT, which in a few left the potential's cell as it was.", "The energies of the metals with a U, and of O₂, F₂ and Cl₂, each have a shift that is fitted to measured formation enthalpies.", "In our tests on fluorides of Cr and Co, the method favoured the metal's higher valence by about 0.2 eV per metal atom, which bears on the energy above the hull.", "A label such as F1 counts that element's sites, in the structure's order.", "The formation energy is relative to bcc Ra, Fe's fitted energy and F₂'s fitted energy.", "Nearly all the compounds of Ra from which the hull is built are copies of like elements' compounds, so a missing competing phase is likelier than usual.", "Radium has no stable isotope, so this crystal is radioactive.", "In our tests on five chlorides and bromides, the gap in r²SCAN with a U was up to 1.5 eV too narrow. We have tested no fluoride, whose gap may be several eV too narrow.", "r²SCAN+U can choose the wrong magnetic order, or give one to a crystal that really has none.", "With a U, an order of the d orbitals can distort a crystal far more than it really does."], "caution": "Some of these results are doubtful; see the notes after them.", "structure": {"cell": {"a": 6.338, "b": 7.364, "c": 5.201, "beta": 102.37}, "sites": [["Ra", "2a", 0, 0, 0], ["Fe", "2d", 0, 0.5, 0.5], ["F", "4i", 0.2387, 0, 0.5665], ["F", "8j", 0.096, 0.3243, 0.7619]], "relaxed_in": "r²SCAN+U (U = 2.5 eV on Fe)", "before_relaxation": {"source": "a guess, made by putting other elements into another crystal's structure, with its cell estimated from like compounds, by learned potentials and a fit to DFT's volumes", "space_group": "R-3m", "cell": {"a": 7.418, "c": 7.057}, "sites": [["Ra", "3a", 0, 0, 0], ["Fe", "3b", 0, 0, 0.5], ["F", "18h", 0.114, 0.886, 0.6538]]}}, "values": {"formation_energy_eV_per_atom": -2.964, "energy_above_hull_meV_per_atom": 0, "band_gap_eV": 0.47, "gap_is_direct": false, "least_direct_gap_eV": 0.56, "density_g_per_cm3": 5.55, "volume_Å3_per_atom": 14.82, "magnetic_order": "ferromagnetic", "kind_of_order_is_decided_in_this_method": false, "net_moment_μB_per_formula_unit": 4.0, "formation_energy_with_spin_orbit_eV_per_atom": -2.962, "band_gap_with_spin_orbit_eV": 0.47, "dimensions_of_bonding": 3, "is_polar": false, "nearest_neighbours_Å": {"Fe–F": 1.76, "Ra–F": 2.82}, "neighbours": {"Ra": "12 F at 2.82 to 3.01 Å", "Fe": "6 F (2 at 1.76 and 4 at 1.88 Å) [FeF₆ octahedron, angles 87 to 93°]", "F1": "1 Fe at 1.76 Å and 2 Ra at 2.97 and 3.01 Å", "F2": "1 Fe at 1.88 Å and 2 Ra at 2.82 and 2.90 Å"}, "shortest_distances_of_other_pairs_Å": {"Ra–Fe": 3.64}, "lowest_mixture_of_other_formulas": [{"formula": "RaFeF5", "space_group": "P2_12_12_1", "share_of_atoms": 0.438, "formation_energy_eV_per_atom": -3.333, "structure_is_by_analogy": true}, {"formula": "RaFe2F10", "space_group": "Cmce", "share_of_atoms": 0.406, "formation_energy_eV_per_atom": -2.648, "structure_is_by_analogy": true}, {"formula": "RaF4", "space_group": "P2_1/m", "share_of_atoms": 0.156, "formation_energy_eV_per_atom": -2.499, "structure_is_by_analogy": true}], "energy_above_that_mixture_meV_per_atom": -40}, "notes_on_the_results": {"notes": ["The crystal's relaxation began in space group R-3m with 8 atoms in the primitive cell, and didn't keep that symmetry.", "Through its 12 F, Ra shares faces with 2 Fe, edges with 6 Ra, and corners with 6 Fe. Through its 6 F, Fe shares faces with 2 Ra, and corners with 6 Ra.", "Another structure of this formula, one built by analogy in space group P-1, lies 38 meV per atom above the crystal.", "The magnetic order is undecided, since the lowest states are too close to rank with confidence.", "The starting structure's symmetry leaves electrons in a partly filled degenerate level, so strains that split it were tried too, and led to this state.", "Occupations of the d shells' natural orbitals, out of 1 for each spin, with U = 2.5 eV on Fe: Fe, majority 0.99 × 4, 0.60 and minority 0.33, 0.28, 0.15 × 2, 0.13.", "The electrons with a U may settle in several states, and this is the lowest that a search found in this cell. The orbitals with a U have less symmetry than the starting structure, and the atoms were free to follow.", "The band gap is indirect, from the zone-boundary point k = (0, 0, 0.5) to the zone-boundary point k = (0, 1, 0). Both edges of the gap belong to the majority spin. The least direct gap within one spin lies at the zone-boundary point k = (0, 1, 0). Here k is in the reciprocal axes of the conventional cell."]}, "run_times": {"relaxation_and_ground_state": ["r²SCAN+U single point, 29 runs: from 6 s (8 atoms, 160 k-points, light settings) to 32 s (8 atoms, 100 k-points, spin-polarised) on 4 vCPUs, summing to 7.6 min.", "r²SCAN+U single point, 14 runs (spin-polarised): from 9 s (16 atoms, 64 k-points, light settings) to 2.5 min (16 atoms, 80 k-points, light settings) on 16 vCPUs, summing to 6.2 min.", "r²SCAN+U search for the lowest filling of the orbitals, 4 runs (8 atoms, 3×3×3 k-mesh, spin-polarised, light settings): 7 to 78 s each on 4 vCPUs, summing to 2.5 min.", "r²SCAN+U relaxation, 3 runs (8 atoms, spin-polarised): from 47 s (160 k-points, 6 steps) to 2.4 min (336 k-points, 18 steps) on 16 vCPUs, summing to 4.3 min.", "r²SCAN+U relaxation (8 atoms, 100 k-points, spin-polarised, 6 steps): 49 s on 4 vCPUs (AMD EPYC).", "r²SCAN+U single point with band energies, 2 runs (8 atoms, 360 k-points, spin-polarised): 15 s (bands at 21 k-points) and 26 s (bands at 294 k-points) on 16 vCPUs (AMD EPYC).", "r²SCAN+U single point with band energies (8 atoms, 96 k-points, bands at 16 k-points, spin-polarised): 20 s on 4 vCPUs (AMD EPYC).", "r²SCAN+U+SOC single point with band energies (8 atoms, 96 k-points, bands at 16 k-points): 73 s on 16 vCPUs (Intel Xeon).", "Together these used 4.1 vCPU-hours."]}}